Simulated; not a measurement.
{"formula": "Ag2FeAlO4", "space_group": "P-3m1", "property": "dielectric response", "method": {"name": "r²SCAN+U (U = 2.5 eV on Fe) finite displacements for the vibrations and the Born charges, by forces and Berry phases, and PBEsol+U (U = 3.5 eV on Fe) perturbation theory for the electronic permittivity, at 0 K, in its magnetic order and averaged over that order's domains", "program": "dft", "known_error": "In our tests on magnetic insulators, nearly all with a U, PBEsol's electronic permittivity on its own structures was typically 17% above the measured one (17 crystals, whose mean errors ran from 5 to 40%), and in CrN, where it stood in as it does here, both permittivities were about 35% above those of one measured film."}, "notes": ["The indices and the reflectance, at normal incidence, hold well below the gap and above the vibrations, and the polarisability is by Clausius and Mossotti's relation. A single permittivity is a mean over directions, and the single index and the reflectance follow from the mean electronic permittivity. The principal indices are listed lowest first, and the birefringence is their spread.", "Tensors have x along a and y in the plane of a and b, and a Born tensor is that of the atom at its site's listed position, with a row for each direction of the field. An element's sites are numbered in the structure's order.", "The listed frequencies are harmonic, at Γ and transverse, with each degenerate set given once. Stability away from Γ wasn't calculated.", "The remaining notes are on the crystal's structure and ground state.", "In our tests on oxides, the gap in r²SCAN with a U missed measured ones by 0.5 eV on average, and was about as often too wide as too narrow.", "r²SCAN+U can choose the wrong magnetic order, or give one to a crystal that really has none."], "caution": "Some of these results are doubtful; see the notes after them.", "values": {"static_permittivity": 13.5, "electronic_permittivity": 7.51, "ionic_permittivity": 5.94, "refractive_index": 2.74, "principal_refractive_indices": [2.598, 2.81, 2.81], "birefringence": 0.212, "reflectance_below_the_gap": 0.217, "electronic_polarisability_Å3_per_formula_unit": 15.3, "static_permittivity_tensor": [[15.3, 0, 0], [0, 15.3, 0], [0, 0, 9.83]], "electronic_permittivity_tensor": [[7.9, 0, 0], [0, 7.9, 0], [0, 0, 6.75]], "born_charges_e": [{"site": "Ag", "mean": 1.14, "tensor": [[0.77, 0, 0], [0, 0.77, 0], [0, 0, 1.88]]}, {"site": "Fe", "mean": 3.47, "tensor": [[4.08, 0, 0], [0, 4.08, 0], [0, 0, 2.25]]}, {"site": "Al", "mean": 3.29, "tensor": [[3.18, 0, 0], [0, 3.18, 0], [0, 0, 3.53]]}, {"site": "O1", "mean": -2.27, "tensor": [[-2.42, 0, 0], [0, -2.42, 0], [0, 0, -1.97]]}, {"site": "O2", "mean": -2.26, "tensor": [[-1.99, 0, 0], [0, -1.99, 0], [0, 0, -2.8]]}], "infrared_active_frequencies_cm-1": [38, 92, 244, 347, 350, 433, 574, 715], "permittivity_that_each_adds": [0.01, 0.36, 0.0, 2.8, 0.04, 1.75, 0.8, 0.19], "other_optical_frequencies_cm-1": [57, 189, 364, 402, 658, 712], "highest_polar_longitudinal_frequency_cm-1": 768}, "structure": {"cell": {"a": 2.955, "c": 12.394}, "sites": [["Ag", "2d", "1/3", "2/3", 0.2543], ["Fe", "1a", 0, 0, 0], ["Al", "1b", 0, 0, 0.5], ["O", "2d", "1/3", "2/3", 0.0857], ["O", "2d", "1/3", "2/3", 0.4245]], "relaxed_in": "r²SCAN+U (U = 2.5 eV on Fe)", "starting_structure": "a calculated one from the Open Quantum Materials Database"}, "ground_state": {"method": "r²SCAN+U", "program": "dft", "energy_above_hull_meV_per_atom": 18, "magnetic_order": "antiferromagnetic"}, "notes_on_the_results": {"notes": ["Perturbation theory here doesn't take r²SCAN with spin, so the electronic permittivity is PBEsol+U's, on the same structure. HSE06 gave no electronic permittivity. The response to a field didn't converge with the k-points of our usual mesh, and no finer one was run. So PBEsol stood in for HSE06, with a U of 3.5 eV on Fe. In our tests PBEsol+U's value was 8 to 34% above HSE06's in seven magnets, and 81% in one with a narrow gap, so it doesn't compare well with another crystal's in HSE06.", "Of the 5.94 that the ions add to the mean permittivity, 2.80 comes from the vibration at 347 cm⁻¹ (kinetic energy 66% O and 34% Fe), 1.75 from that at 433 cm⁻¹ (52% Al and 48% O) and 0.80 from that at 574 cm⁻¹ (76% O and 14% Fe). The lowest vibration that adds 0.1 or more is at 92 cm⁻¹ (38% Ag, 27% O, 23% Al and 12% Fe), and adds 0.36. The polar vibrations' mean frequency, weighted by what each adds and taken over inverse squares, is 275 cm⁻¹. That leaves out those under 92 cm⁻¹, which together add only 0.01.", "The lowest optical vibration's kinetic energy is 41% O, 39% Fe and 18% Al, and the highest one's 60% O and 36% Al.", "The structure's symmetry forbids piezoelectricity.", "For comparison, the crystal was relaxed again and calculated wholly in PBEsol, with a U of 3.5 eV on Fe. Its volume there is 0.9% smaller. Its gap on the k-mesh is then 1.11 eV. That gives a mean electronic permittivity of 7.53 and a static one of 13.9, with the lowest vibration at 42 cm⁻¹. That relaxation, and any run in PBEsol with phonons or Berry phases, count in this record's times, but not in its values.", "A separate calculation in HSE06, on the structure that is given, and free to go on to a finer k-mesh, gave a mean electronic permittivity of 5.54."]}, "run_times": {"this_property": ["r²SCAN+U finite-difference Γ-point phonons with their ground state (32 atoms, 48 k-points, spin-polarised): 12 min on 16 vCPUs (AMD EPYC).", "r²SCAN+U single point with Berry-phase polarisation, 33 runs (32 atoms, 90 k-points, spin-polarised): 21 to 78 s each on 16 vCPUs, summing to 25 min.", "HSE06 single point (32 atoms, 18 k-points, spin-polarised): 70 s on 16 vCPUs (Intel Xeon).", "HSE06 DFPT permittivity and Born charges with their ground state, with its SCF unconverged (32 atoms, 18 k-points, spin-polarised): 86 s on 32 vCPUs (AMD EPYC).", "HSE06 DFPT permittivity and Born charges with their ground state (32 atoms, 18 k-points, spin-polarised): 29 min on 32 vCPUs (AMD EPYC).", "PBEsol+U single point (32 atoms, 24 k-points, spin-polarised): 19 s on 4 vCPUs (AMD EPYC).", "PBEsol+U single point, 2 runs (32 atoms, 108 k-points, spin-polarised): 18 to 19 s each on 16 vCPUs (AMD EPYC).", "PBEsol+U single point with band energies, 6 runs (32 atoms, 108 k-points, spin-polarised): from 21 s (bands at 17 k-points) to 55 s (bands at 69 k-points) on 16 vCPUs, summing to 3.1 min.", "PBEsol+U DFPT permittivity and Born charges with their ground state (32 atoms, 72 k-points, further k-points of its own for the field's response, spin-polarised): 5.6 min on 16 vCPUs (Intel Xeon).", "PBEsol+U relaxation (32 atoms, 24 k-points, spin-polarised, 5 steps): 10 s on 16 vCPUs (AMD EPYC).", "PBEsol+U DFPT Γ-point phonons, permittivity and Born charges with their ground state (32 atoms, 72 k-points, further k-points of its own for the field's response, spin-polarised): 5.5 min on 16 vCPUs (AMD EPYC).", "Together these used 30 vCPU-hours."]}}